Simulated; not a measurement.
{"formula": "FeCoAs4", "space_group": "P2/m", "property": "relaxed structure and formation energy", "method": {"name": "r²SCAN", "program": "dft", "known_error": "On magnetic metals in our tests, it missed measured formation enthalpies by 0.08 eV per atom and volumes by 2% on average. Its competing phases and elements may have used any of our builds. Put on one zero, their energies agreed within 0.13 meV per atom in nine of ten, but about one magnetic run in fifty ended in another state."}, "notes": ["A learned potential took the relaxation's first steps, and DFT finished it. No distortion of lower symmetry was looked for, except any that an order of spins or orbitals brings, so the crystal may be unstable against one.", "The hull is built from a list of measured and predicted phases of these elements, in the same method. Most of those were relaxed by a learned potential and then loosely by DFT, which in a few left the potential's cell as it was.", "In our tests the cohesive energies of 22 transition metals missed by 0.4 eV per atom on average, and a compound carries its elements' errors in proportion.", "The states at the Fermi level are averaged over about 0.1 eV.", "A label such as As1 counts that element's sites, in the structure's order.", "Our list of phases has no other structure of this formula, so none was compared.", "The relaxed crystal is itself among the listed phases, one from the Materials Project.", "r²SCAN puts the magnetic metals Cr, Fe and Co too low in energy beside many of their compounds, so one that has been made can seem unstable, most of all where that element is among its competing phases. In our tests, the formation energies of CoSb, Co₂P, Zr₂Co, HfCo₂, FeGe, FeSi and Cr₃Si lay about 0.1 to 0.2 eV per atom above measured ones, but those of Pt's alloys with Cr or Fe (CrPt₃, FePt, FePt₃ and Fe₃Pt) lay about as far below.", "r²SCAN can give a metal moments that are too large, or that the real one lacks, and can choose the wrong order."], "caution": "Some of these results are doubtful; see the notes after them.", "structure": {"cell": {"a": 5.185, "b": 2.983, "c": 5.94, "beta": 90.1}, "sites": [["Fe", "1a", 0, 0, 0], ["Co", "1h", 0.5, 0.5, 0.5], ["As", "2m", 0.1797, 0, 0.3618], ["As", "2n", 0.3167, 0.5, 0.867]], "relaxed_in": "r²SCAN", "before_relaxation": {"source": "a calculated one from the Materials Project", "space_group": "P2/m", "cell": {"a": 5.186, "b": 2.976, "c": 5.931, "beta": 90.08}, "sites": [["Fe", "1a", 0, 0, 0], ["Co", "1h", 0.5, 0.5, 0.5], ["As", "2m", 0.1797, 0, 0.3613], ["As", "2n", 0.3167, 0.5, 0.8667]]}}, "values": {"formation_energy_eV_per_atom": -0.207, "energy_above_hull_meV_per_atom": 18, "cohesive_energy_eV_per_atom": 3.69, "band_gap_eV": 0.0, "states_at_fermi_level_per_eV_per_atom": 0.12, "unenhanced_sommerfeld_coefficient_mJ_per_K2_per_mol_of_atoms": 0.28, "density_g_per_cm3": 7.49, "volume_Å3_per_atom": 15.31, "magnetic_order": "ferrimagnetic", "kind_of_order_is_decided_in_this_method": false, "net_moment_μB_per_formula_unit": 0.02, "dimensions_of_bonding": 3, "is_polar": false, "nearest_neighbours_Å": {"Fe–As": 2.34, "Co–As": 2.38}, "neighbours": {"Fe": "6 As (2 at 2.34 and 4 at 2.36 Å) [FeAs₆ octahedron, angles 79 to 101°]", "Co": "6 As at 2.38 Å [CoAs₆ octahedron, angles 78 to 102°]", "As1": "1 Fe at 2.34 Å, 2 Co at 2.38 Å and 1 As at 2.49 Å", "As2": "2 Fe at 2.36 Å, 1 Co at 2.38 Å and 1 As at 2.47 Å"}, "shortest_distances_of_other_pairs_Å": {"Fe–Fe": 2.98, "Co–Co": 2.98}, "lowest_mixture_of_other_formulas": [{"formula": "CoAs3", "space_group": "Im-3", "share_of_atoms": 0.667, "formation_energy_eV_per_atom": -0.285, "structure_is_from": "the Materials Project"}, {"formula": "FeAs", "space_group": "Pnma", "share_of_atoms": 0.333, "formation_energy_eV_per_atom": -0.105, "structure_is_from": "the Materials Project"}], "energy_above_that_mixture_meV_per_atom": 18}, "notes_on_the_results": {"notes": ["Through its 6 As, Fe shares edges with 2 Fe, and corners with 8 Co. Through its 6 As, Co shares edges with 2 Co, and corners with 8 Fe.", "The formation energy is relative to ferromagnetic bcc Fe, ferromagnetic fcc Co (lower in r²SCAN than its usual form) and black As (not its usual form).", "The magnetic order is undecided, since the lowest states are too close to rank with confidence."]}, "run_times": {"relaxation_and_ground_state": ["r²SCAN single point, 18 runs: from 8 s (6 atoms, 96 k-points, spin-polarised) to 61 s (6 atoms, 924 k-points, spin-polarised) on 4 vCPUs, summing to 8.7 min.", "r²SCAN single point, 10 runs (spin-polarised, light settings): from 7 s (12 atoms, 210 k-points) to 35 s (24 atoms, 120 k-points) on 16 vCPUs, summing to 2.5 min.", "r²SCAN single point, 3 runs (spin-polarised, light settings): from 3 s to 7 s (both of those: 12 atoms, 240 k-points) on one H100 GPU, summing to 14 s.", "r²SCAN relaxation, 2 runs (6 atoms, spin-polarised): 42 s (360 k-points, 7 steps) and 1.9 min (400 k-points, 6 steps) on 4 vCPUs.", "r²SCAN relaxation, 4 runs (spin-polarised): from 12 s (6 atoms, 360 k-points, 7 steps) to 2.4 min (12 atoms, 245 k-points, 14 steps) on 16 vCPUs, summing to 3.2 min.", "r²SCAN relaxation (6 atoms, 924 k-points, spin-polarised, 5 steps): 4 s on one H100 GPU.", "r²SCAN single point with band energies (6 atoms, 924 k-points, bands at 620 k-points, spin-polarised): 35 s on 16 vCPUs (Intel Xeon).", "Together these used 2.5 vCPU-hours and 18 s of an H100."]}}